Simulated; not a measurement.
{"formula": "FeCo2", "space_group": "C2/m", "property": "electric field gradients and quadrupole couplings", "method": {"name": "r²SCAN", "program": "dft", "known_error": "In our tests on 74 crystals, none a known magnet or with a U, 83 quadrupole couplings lay typically 10% from the measured ones, but small ones can be far off, and in four salts with nearly degenerate d orbitals Fe's Mössbauer splittings were mostly 1.6 to 3 times too large."}, "notes": ["The gradients are for atoms at rest. Vzz is the tensor's principal value of largest size. A coupling is the size of eQVzz/h, for the isotope's tabulated quadrupole moment Q (Stone, IAEA, INDC(NDS)-0833, 2021). A site's number counts its element's sites in the structure's order.", "The gradients are those of the magnetic state, whose order, uneven filling of the orbitals or slight distortion can give a site a gradient or an asymmetry that the structure's symmetry forbids. Where it makes a site's atoms differ, the largest is given. An NQR line leaves out the hyperfine field of that order, which would split it.", "The remaining notes are on the crystal's structure and ground state.", "r²SCAN puts the magnetic metals Cr, Fe and Co too low in energy beside many of their compounds, so one that has been made can seem unstable, most of all where that element is among its competing phases.", "r²SCAN can give a metal moments that are too large, or that the real one lacks, and can choose the wrong order."], "caution": "Some of these results are doubtful; see the notes after them.", "values": {"sites": {"Fe": {"Vzz_1e21_V_per_m2": 0.61, "asymmetry": 0.34}, "Co1": {"Vzz_1e21_V_per_m2": -1.26, "asymmetry": 0.89, "Vzz_axis": "at 36° to its shortest bond (to Fe)", "isotope": "59Co", "quadrupole_coupling_size_MHz": 12.7, "highest_NQR_line_MHz": 2.5}, "Co2": {"Vzz_1e21_V_per_m2": 0.66, "asymmetry": 0.75, "Vzz_axis": "at 41° to its shortest bond (to Fe)", "isotope": "59Co", "quadrupole_coupling_size_MHz": 6.67, "highest_NQR_line_MHz": 1.34}}}, "structure": {"cell": {"a": 8.948, "b": 2.814, "c": 5.656, "beta": 108.7}, "sites": [["Fe", "4i", 0.1644, 0, 0.0857], ["Co", "4i", 0.1685, 0, 0.5846], ["Co", "4i", 0.5018, 0, 0.7496]], "relaxed_in": "r²SCAN", "starting_structure": "a calculated one from the Alexandria database"}, "ground_state": {"method": "r²SCAN", "program": "dft", "energy_above_hull_meV_per_atom": 38, "magnetic_order": "ferromagnetic"}, "notes_on_the_results": {"notes": ["By Löwdin's projections, Co1's d orbitals hold 7.73 electrons, and dxy + dx²−y² − (dxz + dyz)/2 − dz² is −0.04, with z along the axis of Vzz; Co2's d orbitals hold 7.75 electrons, and dxy + dx²−y² − (dxz + dyz)/2 − dz² is +0.03, with z along the axis of Vzz. These counts move charge from anions to cations, so they compare only between sites with like neighbours, and to about 0.03 electron. A positive imbalance makes Vzz more positive, but uneven p orbitals, which aren't counted, often outweigh it.", "At Fe, a coarser mesh of k-points may change the gradient by up to a quarter, or by 0.04 × 10²¹ V/m² where it is small.", "Where the asymmetry is near 1, Vzz's sign and axis say little.", "The remaining notes are on the crystal's structure and ground state.", "Another structure of this formula, one from Alexandria in space group P4/mmm, lies 27 meV per atom below the crystal."]}, "run_times": {"this_property": ["r²SCAN single point with electric field gradients, 2 runs (6 atoms, spin-polarised): 2.1 min (2,940 k-points) and 5.4 min (5,880 k-points) on 16 vCPUs (Intel Xeon).", "r²SCAN single point (6 atoms, 1,470 k-points, spin-polarised): 1.7 min on 16 vCPUs (Intel Xeon).", "Together these used 2.4 vCPU-hours."]}}